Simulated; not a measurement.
{"formula": "MgRuPtGa", "space_group": "Pmmm", "property": "plasma frequency and Fermi velocity", "method": {"name": "r²SCAN", "program": "The DFT code and BoltzTraP2 26.3.1", "known_error": "In our tests on 28 metals, its plasma frequencies missed the measured ones by 13% in the median and were mostly too high, most of all in the magnets Fe and FeSn, at 1.7 and 2.6 times the measured."}, "notes": ["BoltzTraP2 interpolated the bands from 540 irreducible k-points. The sums over the Fermi surface are at 300 K, without spin–orbit coupling. The plasma frequency is Drude's, unscreened. All electrons are taken to have one mean free path λ, which isn't calculated. Correlations that make electrons heavier are left out."], "structure": {"cell": {"a": 3.251, "b": 4.13, "c": 4.287}, "sites": [["Mg", "1a", 0, 0, 0], ["Ru", "1d", 0.5, 0, 0.5], ["Pt", "1f", 0.5, 0.5, 0], ["Ga", "1g", 0, 0.5, 0.5]], "relaxed_in": "r²SCAN", "starting_structure": "a calculated one from the Alexandria database"}, "values": {"plasma_frequency_eV": 5.25, "rms_fermi_velocity_1e5_m_per_s": 7.02, "resistivity_times_mean_free_path_1e-16_ohm_m2": 13.0, "lowest_plasma_frequency_eV": 3.82, "highest_plasma_frequency_eV": 5.97, "resistivity_times_mean_free_path_along_best_axis_1e-16_ohm_m2": 10.5, "resistivity_times_mean_free_path_along_worst_axis_1e-16_ohm_m2": 20.8}, "ground_state": {"method": "r²SCAN", "program": "dft", "energy_above_hull_meV_per_atom": 75, "magnetic_order": "none"}, "notes_on_the_results": {"notes": ["The plasma frequency is 5.97 eV along b, 5.71 along c and 3.82 along a, with a root mean square of 5.25. On their own k-mesh, these sums have 0.31 states per eV and atom at the Fermi level.", "The resistivity times λ is 10.5 × 10⁻¹⁶ Ω m² along b, 11.5 along c and 20.8 along a, with a harmonic mean of 13.0."]}, "run_times": {"this_property": ["r²SCAN single point with band energies, 3 runs (4 atoms, 756 k-points): from 11 s (bands at 224 k-points) to 16 s (bands at 320 k-points) on 4 vCPUs (Intel Xeon), summing to 41 s.", "BoltzTraP2, band interpolation and Boltzmann transport, 2 runs (4 atoms, 5 bands): 10 s (224 irreducible k-points) and 15 s (540 irreducible k-points) on 4 vCPUs (AMD EPYC).", "Together these used 4.4 vCPU-minutes."]}}